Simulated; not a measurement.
{"formula": "SrTaF7", "space_group": "P2_1/m", "property": "dielectric response", "method": {"name": "r²SCAN perturbation theory, at 0 K", "program": "dft", "known_error": "In our tests against measurements, in r²SCAN, electronic permittivities under 5, in transition metals' compounds, were typically 10% off (4 crystals), and static ones under 20 were 4% off (85, mostly measured at room temperature)."}, "notes": ["The indices and the reflectance, at normal incidence, hold well below the gap and above the vibrations, and the polarisability is by Clausius and Mossotti's relation. A single permittivity is a mean over directions, and the single index and the reflectance follow from the mean electronic permittivity. The principal indices are listed lowest first, and the birefringence is their spread.", "Tensors have x along a and y in the plane of a and b, and a Born tensor is that of the atom at its site's listed position, with a row for each direction of the field. An element's sites are numbered in the structure's order.", "The listed frequencies are harmonic, at Γ and transverse, with each degenerate set given once. Stability away from Γ wasn't calculated.", "The values leave out spin–orbit coupling.", "The remaining notes are on the crystal's structure and ground state.", "The gap of a halide in r²SCAN is typically 25 to 35% too narrow, by our tests."], "values": {"static_permittivity": 8.26, "electronic_permittivity": 2.39, "ionic_permittivity": 5.87, "refractive_index": 1.55, "principal_refractive_indices": [1.537, 1.538, 1.565], "birefringence": 0.027, "reflectance_below_the_gap": 0.046, "electronic_polarisability_Å3_per_formula_unit": 8.91, "static_permittivity_tensor": [[8.47, 0, 0.03], [0, 8.6, 0], [0.03, 0, 7.71]], "electronic_permittivity_tensor": [[2.38, 0, 0.03], [0, 2.36, 0], [0.03, 0, 2.44]], "born_charges_e": [{"site": "Sr", "mean": 2.73, "tensor": [[2.68, 0, -0.04], [0, 2.7, 0], [0.09, 0, 2.82]]}, {"site": "Ta", "mean": 5.08, "tensor": [[5.02, 0, 0.24], [0, 4.93, 0], [0.1, 0, 5.3]]}, {"site": "F1", "mean": -1.08, "tensor": [[-1.37, 0, 0.62], [0, -0.56, 0], [0.69, 0, -1.31]]}, {"site": "F2", "mean": -1.13, "tensor": [[-1.02, 0, 0.49], [0, -0.66, 0], [0.47, 0, -1.7]]}, {"site": "F3", "mean": -1.13, "tensor": [[-0.94, 0, -0.62], [0, -0.62, 0], [-0.61, 0, -1.83]]}, {"site": "F4", "mean": -1.16, "tensor": [[-1.17, -0.5, -0.39], [-0.5, -1.28, -0.29], [-0.36, -0.24, -1.02]]}, {"site": "F5", "mean": -1.08, "tensor": [[-1.01, -0.67, 0.05], [-0.68, -1.61, 0.06], [-0.01, -0.05, -0.61]]}], "infrared_active_frequencies_cm-1": [89, 98, 101, 118, 141, 148, 159, 168, 259, 266, 284, 286, 299, 319, 339, 344, 383, 434, 451, 487, 502, 570, 587, 655], "permittivity_that_each_adds": [0.28, 0.41, 0.95, 1.46, 0.0, 0.27, 0.11, 0.69, 0.3, 0.26, 0.01, 0.25, 0.0, 0.02, 0.05, 0.02, 0.01, 0.07, 0.03, 0.14, 0.23, 0.18, 0.12, 0.01], "other_optical_frequencies_cm-1": [45, 69, 75, 83, 96, 105, 123, 126, 131, 137, 169, 250, 266, 278, 293, 309, 318, 331, 380, 386, 454, 467, 480, 516, 560, 584, 661], "highest_polar_longitudinal_frequency_cm-1": 664}, "structure": {"cell": {"a": 4.874, "b": 7.219, "c": 6.717, "beta": 94.31}, "sites": [["Sr", "2e", 0.0314, 0.25, 0.3168], ["Ta", "2e", 0.4644, 0.25, 0.7817], ["F", "2e", 0.1667, 0.25, 0.9541], ["F", "2e", 0.5839, 0.25, 0.5054], ["F", "2e", 0.6486, 0.25, 0.0518], ["F", "4f", 0.1925, 0.0758, 0.6412], ["F", "4f", 0.3235, 0.5266, 0.2153]], "relaxed_in": "r²SCAN", "starting_structure": "a calculated one from the Materials Project"}, "ground_state": {"method": "r²SCAN", "program": "dft", "energy_above_hull_meV_per_atom": 0, "magnetic_order": "none"}, "notes_on_the_results": {"notes": ["Of the 5.87 that the ions add to the mean permittivity, 1.46 comes from the vibration at 118 cm⁻¹ (kinetic energy 74% Sr and 19% F), 0.95 from that at 101 cm⁻¹ (66% F and 32% Sr) and 0.69 from that at 168 cm⁻¹ (56% Sr and 38% F). The lowest vibration that adds 0.1 or more is at 89 cm⁻¹ (93% F), and adds 0.28. The polar vibrations' mean frequency, weighted by what each adds and taken over inverse squares, is 133 cm⁻¹.", "The lowest optical vibration's kinetic energy is 78% F and 16% Ta, and the highest one's 100% F.", "The structure's symmetry forbids piezoelectricity."]}, "run_times": {"this_property": ["r²SCAN DFPT Γ-point phonons, permittivity and Born charges with their ground state (18 atoms, 40 k-points): 5.5 min on 16 vCPUs (Intel Xeon)."]}}